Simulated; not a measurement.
{"fragment": "Cu(Me-amd)", "formula": "CuC4H9N2", "covered_by": "Cu*, 32 in the cell, or 21.9 a nm²", "abbreviations": {"Me-amd": "N,N'-dimethylacetamidinate, C4H9N2"}, "face": "θ-CuAl₂(001)", "about": "Part of a network of reactions for the thermal atomic layer deposition of CuAl2 on itself. The slab was cut from the crystal at rev-vdW-DF2's lattice (a = 6.044, c = 4.870 Å), and is 7.1 Å thick, with its lowest 55% of atoms held and Al outermost. In rev-vdW-DF2 it had the lowest surface energy of 29 endings of 9 low-index faces that aren't polar, each in its smallest cell, at chemical potentials midway between those of the film's equilibria with its two neighbouring solids. In rev-vdW-DF2's tests of this slab with Cl, CO and an adatom, a finer k-mesh than the energies' moved an energy of adsorption by up to 0.07 eV (5.8%), a wider cell (where the site was the same) by 0.02 eV (1.8%), and more held layers by 0.10 eV (8.0%), where the percentages are of those energies' mean size. The film is taken to be this form of the crystal, though it may grow in another, or be amorphous.", "method": "Plane-wave PAW DFT in our DFT code. rev-vdW-DF2 made the structures and vibrations, from starts that learned potentials proposed, and r²SCAN+rVV10, optB88-vdW and RPBE are single points on those structures. optB88-vdW is close kin to rev-vdW-DF2, so their agreement shows little. RPBE has no dispersion, so it binds large fragments too weakly, to the slab and to each other. A star marks what is adsorbed. Energies are electronic, with no zero-point energy unless they say so. PET-MAD ran with D3 dispersion. The slab is Al64Cu24, with its lowest 48 atoms held, in a cell of 1.46 nm² by 27.5 Å, with a dipole correction. Its k-mesh is 3×3 for structures and 3×3 for energies, which are extrapolated from a Gaussian smearing of 0.2 eV. Each energy had a search for lower electronic states. rev-vdW-DF2's also tested for a magnet, and the other methods have spin only where it found one. In a bond or a structure the slab's atoms are marked (s) and the layer's (l), and z is from the slab's highest atom under the layer alone. Atoms count as bonded within 1.22 times the sum of their covalent radii plus 0.1 Å, and hollows of different stacking aren't told apart. Wavenumbers are with the slab held still, so by the reduced mass the stretch of a bond to one of its atoms is too low, by up to about half where that atom is much the lighter. The layer is held still too, so the stretch of a heavy atom's bond to one of its light atoms can be several times too low. The layer serves as the surface. Its atoms stay near their places in the lowest arrangement found in which all touch the slab, and none of the slab's moves by over about 1.8 Å. Each energy is taken against that layer alone. Whatever the equation names is added to the whole layer. Whether such a layer would form, or last at a process's temperature, isn't tested here.", "the_layer_alone_in_rev-vdW-DF2": {"copies_by_their_bonds": {"Cu to 2 Al": 9, "Cu to 4 Al and 1 Cu": 8, "Cu to 1 Al": 6, "Cu to 3 Al": 5, "Cu to 7 Al and 1 Cu": 2, "Cu to 6 Al and 1 Cu": 1, "Cu to 6 Al and 2 Cu": 1}, "contacts_of_bonding_length_between_copies": {"Cu–Cu": 73}, "it_rebuilds_the_face": "It moves atoms of the slab by up to about 1.6 Å."}, "known_errors": ["Against 9 binding energies of H, O and small molecules on Ru, Rh and Ir, derived from measurements, the mean absolute error was 0.33 eV (29% of the mean size) in rev-vdW-DF2, 0.49 (43%) in r²SCAN+rVV10, 0.33 (29%) in optB88-vdW and 0.29 (25%) in RPBE. In rev-vdW-DF2, all of them were too strong. RPBE's error is mostly that of NH₃ and two alkanes, which it binds too weakly or not at all. In rev-vdW-DF2, 7 differences between them of over 0.2 eV (0.61 on average) were 25% off, and 100% had the right sign. So rev-vdW-DF2 missed our pass mark (0.2 eV and 25%, with differences under 50% off and 85% right in sign). Trends between faces are barely tested. No measured case had a halogen, a precursor or a large ligand, or was on Mo or a compound.", "In all 26 whole reactions that were checked against tabulated enthalpies (of metal halides, carbonyls and RuO₄), all four methods put the way from the gaseous precursor to the film too far uphill, by a mean 1.6 to 1.9 eV a molecule (47% to 57% of the mean size). Their spread doesn't show this error, and how it's shared among the steps is unknown.", "That check is of clean faces. Among spectators only two values were checked, water's binding among O on Ru and CO's barrier to burning among O on Rh (with 0.44 of a layer, against the measured 0.5), and the mean absolute error was 0.18 eV (20% of the mean size) in rev-vdW-DF2, 0.33 (37%) in r²SCAN+rVV10, 0.18 (21%) in optB88-vdW and 0.27 (30%) in RPBE. These are too few for a pass.", "A lower arrangement may exist. A fragment that is no step's reactant has seldom had such a start.", "Of 161 random states and tops on covered faces, a search twice as long from another seed found one lower by over 0.1 eV for 29 (18%), by 1.12 eV at most, and only a higher one for 25. It found one for 1 of the 2 that had none.", "In 14 random cases with no spin in the narrower cells, VASP's r²SCAN+rVV10 gave the saddles' heights over their two ends within 0.008 eV of this program's on average (1.0% of their mean size), and 0.04 eV at worst."], "search": "The learned potential PET-MAD relaxed 112 starts, and then 96 changes to the lowest. The starts brought the free molecule down onto the layer, so a lower form may lie behind a barrier. Another learned potential relaxed the lowest again, with more starts. DFT relaxed 5 of the proposed structures.", "reaction": "Cu(Me-amd)(g) → Cu(Me-amd)*", "its_energy_eV": {"covered": {"rev-vdW-DF2": -4.51, "r²SCAN+rVV10": -5.34, "optB88-vdW": -4.53, "RPBE": -3.04, "range": "2.30 eV, 53% of their mean size (0.83 eV without RPBE)", "signs": "agree"}}, "in_rev-vdW-DF2": {"bonded": "Cu to 6 Cu; N to 2 Cu", "bonds_to_the_slab_Å": {"Cu1–Cu(l)": [2.4, 2.48, 2.55, 2.56, 2.75, 2.79], "N6–Cu(l)": [2.04, 2.1]}, "own_bonds_Å": {"C2–N6": 1.48, "N6–C7": 1.38, "C7–C8": 1.51, "Cu1–N12": 1.93, "C7–N12": 1.32, "N12–C13": 1.47}, "bader_charge_e": "not given, as its basins were doubtful", "work_function_eV": {"the_layer_alone": 4.69, "with_it": 3.82}, "wavenumbers_cm-1": "35 76 82 92 94 123 134 152 190 211 219 239 283 321 349 422 522 562 614 804 948 1000 1011 1075 1088 1101 1114 1131 1302 1350 1386 1404 1413 1422 1436 1436 1450 1460 1519 2900 2905 2952 2963 2965 2975 3010 3024 3061", "structure_Å": "Cu1 0.00 0.00 2.80; C2 -4.19 0.11 4.80; H3 -4.90 -0.25 4.04; H4 -4.10 -0.68 5.57; H5 -4.63 1.01 5.25; N6 -2.89 0.35 4.14; C7 -1.83 0.57 4.99; C8 -2.11 1.08 6.38; H9 -1.33 1.77 6.72; H10 -2.15 0.25 7.11; H11 -3.07 1.60 6.43; N12 -0.59 0.35 4.61; C13 0.50 0.59 5.55; H14 1.43 0.19 5.13; H15 0.67 1.67 5.73; H16 0.33 0.10 6.52; Cu(l) -2.66 -0.76 2.45; Cu(l) -0.04 2.49 2.25; Cu(l) 0.54 -1.95 1.36; Cu(l) -1.53 0.98 1.00; Cu(l) 1.09 0.48 0.71; Cu(l) 2.32 1.45 2.50; Cu(l) -3.11 1.87 2.71"}, "notes": ["So that value says nothing of the layer's effect, and isn't given."], "doubts": ["Some of these results are doubtful; see the notes after them."], "notes_on_the_results": {"doubts": ["Cu(Me-amd)* moves distant atoms of the slab or the layer by up to 1.6 Å, so its energy may include a change of the face itself.", "In rev-vdW-DF2 1 of 5 starts of Cu(Me-amd)* didn't stay as they were. The lowest of those moved an atom of the surface by 1.9 Å, 0.40 eV below the given state, which may be short-lived.", "The layer itself may not last. In rev-vdW-DF2 a structure of it in which one of the slab's atoms left its site lay 0.98 eV lower, and was set aside."]}, "run_times": ["a search for a fragment's layers with the learned potential PET-MAD (123 atoms): 3,510 s on 16 vCPUs (AMD EPYC).", "anneals by molecular dynamics, and relaxations with a learned potential, and not DFT (120 atoms): 101 s on one shared H100.", "relaxations with a learned potential, and not DFT, 2 runs (120 to 136 atoms): 2 to 38 s each on one shared H100.", "rev-vdW-DF2 relaxation of a slab in our DFT code, 9 runs (120 to 136 atoms): 137 to 1,681 s each on 32 vCPUs (AMD EPYC, Intel Xeon).", "rev-vdW-DF2 single point on a slab in our DFT code, with a search for lower electronic states, 7 runs (120 to 136 atoms): 53 to 644 s each on 16 vCPUs (AMD EPYC, Intel Xeon).", "a search for a fragment's poses with the learned potential PET-MAD (136 atoms): 2,200 s on 16 vCPUs (AMD EPYC).", "r²SCAN+rVV10 single point on a slab in our DFT code, with a search for lower electronic states, 3 runs (120 to 136 atoms): 191 to 313 s each on 16 vCPUs (AMD EPYC).", "optB88-vdW single point on a slab in our DFT code, with a search for lower electronic states, 3 runs (120 to 136 atoms): 73 to 294 s each on 16 vCPUs (AMD EPYC, Intel Xeon).", "RPBE single point on a slab in our DFT code, with a search for lower electronic states, 3 runs (120 to 136 atoms): 71 to 171 s each on 16 vCPUs (AMD EPYC, Intel Xeon).", "rev-vdW-DF2 force constants of an adsorbate by finite differences in our DFT code, 3 runs (136 atoms): 1,441 to 2,746 s each on 16 vCPUs (AMD EPYC, Intel Xeon).", "rev-vdW-DF2 relaxation of a slab in our DFT code (120 atoms): 612 s on 16 vCPUs (Intel Xeon)."]}